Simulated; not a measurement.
{"formula": "BaCrO4", "space_group": "Pnma", "property": "vacancy", "of": {"defect": "Cr vacancy", "charge": 0}, "method": {"name": "r²SCAN supercell, relaxed in a fixed cell", "program": "dft", "known_error": "In 25 pure metals the vacancy's energy was 0.3 eV from the measured one on average and up to 1.1 eV off, and five vacancies other than O's in compounds with a gap were 0.2 to 1.1 eV too low; no alloy or metallic compound was checked, and of magnetic compounds only two oxides, whose O vacancies were 0.3 and 0.9 eV too high."}, "notes": ["It is in a supercell of 96 atoms that repeats every 11.7 Å.", "In the compound the chemical potential of Cr is at most its element's, and wherever it is lower, the vacancy costs less by as much.", "Only the neutral defect was calculated, though in a crystal with a gap a charged one may cost less.", "The remaining notes are on the crystal's structure and ground state.", "In a chromate or an alkali metal's vanadate, the gap in r²SCAN can be too wide, as four were by 15 to 23% in our tests."], "caution": "Some of these results are doubtful; see the notes after them.", "structure": {"cell": {"a": 9.104, "b": 5.534, "c": 7.335}, "sites": [["Ba", "4c", 0.1836, 0.25, 0.1558], ["Cr", "4c", 0.058, 0.25, 0.6938], ["O", "4c", 0.1824, 0.25, 0.5335], ["O", "4c", 0.3908, 0.25, 0.8858], ["O", "8d", 0.0815, 0.0092, 0.8222]], "relaxed_in": "r²SCAN", "starting_structure": "a calculated one from the Materials Project"}, "values": {"formation_energy_with_its_atom_put_in_its_element_eV": 10.27, "element_as": "antiferromagnetic bcc Cr (space group Im-3m)", "change_of_net_moment_muB": 0.0}, "ground_state": {"method": "r²SCAN", "program": "dft", "energy_above_hull_meV_per_atom": 0, "magnetic_order": "none"}, "notes_on_the_results": {"notes": ["Those differ slightly, which adds to the error of any difference between the runs, and can by itself fail a check.", "With no atom moved, it would take 20.44 eV in a run without spin, and perhaps far less with spin.", "Relaxing moves the nearest atoms: 4 O by 0.01 to 0.64 Å inwards. That counts only the distance from the site, and the whole move is up to 1.77 Å. The distances that shorten by 0.4 Å or more, to under 3.6 Å, are 2 O–O from 2.67 to 1.34 Å, 1 Ba–O from 4.78 to 2.94 Å, 1 Ba–O from 5.15 to 3.45 Å, 1 O–O from 2.67 to 1.86 Å, 1 Cr–O from 4.24 to 3.20 Å, 1 O–O from 3.52 to 2.76 Å and 3 more, which may include new bonds.", "The crystal's gap in r²SCAN is 3.24 eV, and the vacancy leaves 2.0 electrons in it, about 1.1 eV above the valence band, and 2.0 electrons in it, about 1.7 eV above the valence band, and 2.0 electrons in it, about 2.5 eV above the valence band.", "The vacancy is set against the supercell relaxed without it, which lies 0.05 eV under the undistorted crystal. One Ba lies 7.2 Å away, about as far as the supercell reaches, yet its bond to one O, which is 6.8 Å from the defect, goes from 3.42 to 3.31 Å. So the distortion may be that of the defect and its copies together, and a lone one's may differ. A learned potential (PET-OMat) gave DFT its first guess. It also pushed the atoms around this vacancy to look for other minima, and the lowest that it reached in that way led DFT to the form that counts. Such a search can miss a still lower one. Six further starting structures for DFT had a new bond between two of the vacancy's anions, or one anion moved into the empty site. Those gave no clearly lower form. Also relaxed: the same site from a starting structure with bonded anions, 0.09 eV higher (its largest move is O's 1.69 Å, its shortest new contact is O–O at 1.32 Å and its highest filled level lies about 2.6 eV above the valence band); the same site from a starting structure with an anion in the empty site, 0.62 eV higher (its largest move is O's 1.66 Å, its shortest new contact is O–O at 1.44 Å and its highest filled level lies about 1.0 eV above the valence band); the same site from a starting structure with an anion in the empty site, 0.64 eV higher (its largest move is O's 1.76 Å, its shortest new contact is O–O at 1.43 Å and its highest filled level lies about 1.0 eV above the valence band); the same site from the undistorted crystal, 0.69 eV higher; the same site from a starting structure with an anion in the empty site, 0.98 eV higher."]}, "run_times": {"this_property": ["The learned potential PET-OMat, relaxations of a supercell with a vacancy (95 atoms, 1 defect position): 8.9 min on 16 vCPUs (AMD EPYC).", "r²SCAN relaxation in a fixed cell, 12 runs (4 k-points): from 37 s (96 atoms, 5 steps) to 1.9 min (95 atoms, 17 steps) on 16 vCPUs (AMD EPYC), summing to 13 min.", "r²SCAN single point, 19 runs: from 24 s (95 atoms, 4 k-points) to 2.0 min (95 atoms, 16 k-points, spin-polarised) on 16 vCPUs (AMD EPYC), summing to 15 min.", "r²SCAN single point, 2 runs (24 atoms): 12 s (16 k-points) and 20 s (64 k-points) on 4 vCPUs (AMD EPYC).", "r²SCAN single point, 2 runs (95 atoms, 4 k-points, spin-polarised): 4.0 to 5.1 min each on 16 vCPUs (AMD EPYC).", "Together these used 12 vCPU-hours.", "Its runs, timed or not, include those on the perfect crystal, but not any shared ones behind its element's energy."]}}